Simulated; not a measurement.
{"formula": "C2H12Br4HgN6", "space_group": "C2/c", "property": "band gap", "method": {"name": "HSE06, without phonons or spin–orbit coupling, but for the values that name the coupling", "program": "dft", "known_error": "In our tests on crystals of molecules or rare-gas atoms, HSE06's gap was 2 to 4.6 eV narrower than our G₀W₀'s and 3.8 narrower than one measured band gap, though 0.3 above one edge of absorption."}, "notes": ["The change that spin–orbit coupling makes to the gap is from HSE06 made self-consistent with it."], "values": {"band_gap_eV": 4.04, "gap_type": "direct", "valence_top_at": "Γ", "conduction_bottom_at": "Γ", "least_direct_gap_eV": 4.04, "band_gap_with_spin_orbit_eV": 3.95, "least_direct_gap_with_spin_orbit_eV": 3.95}, "structure": {"cell": {"a": 10.038, "b": 11.022, "c": 13.017, "beta": 112.59}, "sites": [["Hg", "4e", 0, 0.2042, 0.25], ["C", "8f", 0.0573, 0.3236, 0.8989], ["N", "8f", 0.0482, 0.3768, 0.5796], ["N", "8f", 0.0811, 0.2055, 0.9165], ["N", "8f", 0.1424, 0.3887, 0.863], ["H", "8f", 0.013, 0.1539, 0.9386], ["H", "8f", 0.0788, 0.4627, 0.606], ["H", "8f", 0.1192, 0.3255, 0.5607], ["H", "8f", 0.1301, 0.479, 0.8501], ["H", "8f", 0.1528, 0.163, 0.8915], ["H", "8f", 0.2222, 0.3471, 0.8472], ["Br", "8f", 0.1241, 0.0999, 0.4408], ["Br", "8f", 0.1961, 0.359, 0.2258]], "relaxed_in": "r²SCAN+rVV10", "starting_structure": "a measured one from the Crystallography Open Database"}, "ground_state": {"method": "r²SCAN+rVV10", "program": "dft", "energy_above_hull_meV_per_atom": 37, "band_gap_eV": 3.22, "band_gap_with_spin_orbit_eV": 3.14, "magnetic_order": "none"}, "run_times": {"this_property": ["HSE06 single point with band energies (50 atoms, 9 k-points, bands at 5 k-points): 17 s on 16 vCPUs (AMD EPYC).", "HSE06 single point (50 atoms, 9 k-points): 12 s on 16 vCPUs (AMD EPYC).", "HSE06+SOC single point (50 atoms, 9 k-points): 2.3 min on 32 vCPUs (Intel Xeon).", "Together these used 82 vCPU-minutes."]}}